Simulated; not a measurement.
{"formula": "TiFeB3", "space_group": "Cmcm", "property": "relaxed structure and formation energy", "method": {"name": "r²SCAN", "program": "dft", "known_error": "On magnetic metals in our tests, it missed measured formation enthalpies by 0.08 eV per atom and volumes by 2% on average. Its competing phases and elements may have used any of our builds. Put on one zero, their energies agreed within 0.13 meV per atom in nine of ten, but about one magnetic run in fifty ended in another state."}, "notes": ["A learned potential took the relaxation's first steps, and DFT finished it. No distortion of lower symmetry was looked for, except any that an order of spins or orbitals brings, so the crystal may be unstable against one.", "The hull is built from a list of measured and predicted phases of these elements, in the same method. Most of those were relaxed by a learned potential and then loosely by DFT, which in a few left the potential's cell as it was.", "In our tests the cohesive energies of 22 transition metals missed by 0.4 eV per atom on average, and a compound carries its elements' errors in proportion.", "The states at the Fermi level are averaged over about 0.1 eV.", "A label such as B1 counts that element's sites, in the structure's order.", "The formation energy is relative to ω-Ti (lower in r²SCAN than its usual form), ferromagnetic bcc Fe and α-rhombohedral B.", "Our list of phases has no other structure of this formula, so none was compared.", "r²SCAN puts the magnetic metals Cr, Fe and Co too low in energy beside many of their compounds, so one that has been made can seem unstable, most of all where that element is among its competing phases. In our tests, the formation energies of CoSb, Co₂P, Zr₂Co, HfCo₂, FeGe, FeSi and Cr₃Si lay about 0.1 to 0.2 eV per atom above measured ones, but those of Pt's alloys with Cr or Fe (CrPt₃, FePt, FePt₃ and Fe₃Pt) lay about as far below.", "r²SCAN can give a metal moments that are too large, or that the real one lacks, and can choose the wrong order."], "caution": "Some of these results are doubtful; see the notes after them.", "structure": {"cell": {"a": 3.132, "b": 17.866, "c": 2.992}, "sites": [["Ti", "4c", 0, 0.0742, 0.25], ["Fe", "4c", 0, 0.7941, 0.25], ["B", "4c", 0, 0.3769, 0.25], ["B", "4c", 0, 0.4753, 0.25], ["B", "4c", 0, 0.6754, 0.25]], "relaxed_in": "r²SCAN", "before_relaxation": {"source": "a calculated one from the Alexandria database", "space_group": "Cmcm", "cell": {"a": 3.141, "b": 17.733, "c": 2.993}, "sites": [["Ti", "4c", 0, 0.0746, 0.25], ["Fe", "4c", 0, 0.7956, 0.25], ["B", "4c", 0, 0.3752, 0.25], ["B", "4c", 0, 0.4751, 0.25], ["B", "4c", 0, 0.6783, 0.25]]}}, "values": {"formation_energy_eV_per_atom": -0.731, "energy_above_hull_meV_per_atom": 44, "cohesive_energy_eV_per_atom": 6.32, "band_gap_eV": 0.0, "states_at_fermi_level_per_eV_per_atom": 0.27, "unenhanced_sommerfeld_coefficient_mJ_per_K2_per_mol_of_atoms": 0.62, "density_g_per_cm3": 5.4, "volume_Å3_per_atom": 8.37, "magnetic_order": "antiferromagnetic", "kind_of_order_is_decided_in_this_method": true, "net_moment_μB_per_formula_unit": 0.0, "dimensions_of_bonding": 3, "is_polar": false, "nearest_neighbours_Å": {"B–B": 1.74, "Fe–B": 2.12, "Ti–B": 2.34}, "neighbours": {"Ti": "12 B (8 at 2.34, 2 at 2.36 and 2 at 2.39 Å), 2 Fe at 2.79 Å and 6 Ti (2 at 2.99, 2 at 3.04 and 2 at 3.13 Å)", "Fe": "7 B (1 at 2.12, 2 at 2.15 and 4 at 2.23 Å), 4 Fe at 2.68 Å and 2 Ti at 2.79 Å", "B1": "3 B at 1.76 Å, 2 Fe at 2.15 Å and 4 Ti at 2.34 Å", "B2": "3 B (2 at 1.74 and 1 at 1.76 Å) and 6 Ti (4 at 2.34 and 2 at 2.36 Å)", "B3": "2 B at 1.76 Å (116° apart), 5 Fe (1 at 2.12 and 4 at 2.23 Å) and 2 Ti at 2.39 Å"}, "lowest_mixture_of_other_formulas": [{"formula": "TiB2", "space_group": "P6/mmm", "share_of_atoms": 0.6, "formation_energy_eV_per_atom": -1.115, "structure_is_from": "the Materials Project"}, {"formula": "FeB", "space_group": "Cmcm", "share_of_atoms": 0.4, "formation_energy_eV_per_atom": -0.265, "structure_is_from": "the Materials Project"}], "energy_above_that_mixture_meV_per_atom": 44}, "notes_on_the_results": {"notes": ["The relaxed crystal is itself among the listed phases, one from Alexandria.", "A non-collinear magnetic order, of which none was calculated, is likely to be lower.", "In its magnetic order, a distortion shifts atoms by up to 0.06 Å, which is averaged out in the structure that is given.", "Its electrons could fill whole bands, but these overlap the next by at least 0.72 eV."]}, "run_times": {"relaxation_and_ground_state": ["The learned potential PET-OMat, first guess at the structure, which DFT may not use (10 atoms): 8 s on 4 vCPUs (Intel Xeon).", "r²SCAN single point, 7 runs (10 atoms): from 9 s (120 k-points, spin-polarised) to 29 s (640 k-points, spin-polarised, light settings) on 4 vCPUs (AMD EPYC), summing to 2.0 min.", "r²SCAN single point, 17 runs (spin-polarised): from 9 s (10 atoms, 1,040 k-points, light settings) to 58 s (40 atoms, 360 k-points) on 16 vCPUs (AMD EPYC), summing to 6.0 min.", "r²SCAN relaxation, 7 runs: from 10 s (10 atoms, 528 k-points, 7 steps) to 42 s (20 atoms, 240 k-points, spin-polarised, 8 steps) on 16 vCPUs (AMD EPYC), summing to 2.9 min.", "r²SCAN single point with band energies (40 atoms, 360 k-points, bands at 218 k-points, spin-polarised): 2.1 min on 16 vCPUs (AMD EPYC).", "Together these used 3.1 vCPU-hours."]}}